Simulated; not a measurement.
{"formula": "C2H12FN6O3P", "space_group": "Cm", "property": "orbital make-up of the electronic states", "method": {"name": "r²SCAN+rVV10, with Löwdin's projections of the states", "program": "our DFT code", "known_error": "In our tests on 61 crystals, our DFT code and VASP agreed within 0.05 eV on a centre and 1 point on a share nine times in ten, but another choice of orbitals often changes a share by 10 to 60% of itself, and typically moves a centre by 0.1 eV, or by 0.3 for an early metal's d and 0.7 for a metal's p."}, "notes": ["Our DFT code projects the states on free atoms' orbitals, made orthogonal by Löwdin's method, and our own script averages over energy, so counts and shares are approximate.", "A shell's centre is the mean energy of the middle 80% of its filled states, over all its element's atoms, and its marks are the means around their 10% and 90% points. Its count includes its share of the bonds, so a formally empty shell has one too.", "Energies are from the valence-band top, and states are counted down to −12 eV. A shell may have gaps between its marks, so its centre is a mean and needn't be a level. Weight in a distant band can pull a mark far out, and the centre too.", "The shares of the highest filled and the lowest empty state are means over any states that are degenerate with them. Those within 0.3 eV can differ, since a flatter band nearby can outweigh that state.", "The remaining notes are on the crystal's structure and ground state.", "In a crystal of molecules, the gap in r²SCAN+rVV10 was typically 35 to 45% narrower than by G₀W₀ in our tests."], "caution": "Some of these results are doubtful; see the notes after them.", "values": {"filled_shells": {"C 2p": {"electrons_per_atom": 1.8, "centre_eV": -6.12, "lower_mark_eV": -8.7, "upper_mark_eV": -4.5}, "H 1s": {"electrons_per_atom": 0.5, "centre_eV": -7.41, "lower_mark_eV": -10.2, "upper_mark_eV": -5.7}, "P 3p": {"electrons_per_atom": 1.1, "centre_eV": -4.84, "lower_mark_eV": -7.2, "upper_mark_eV": -2.4}, "O 2p": {"electrons_per_atom": 5.0, "centre_eV": -2.44, "lower_mark_eV": -5.9, "upper_mark_eV": -0.7}, "N 2p": {"electrons_per_atom": 4.2, "centre_eV": -4.92, "lower_mark_eV": -9.4, "upper_mark_eV": -0.4}, "F 2p": {"electrons_per_atom": 5.5, "centre_eV": -5.15, "lower_mark_eV": -8.1, "upper_mark_eV": -2.9}}, "shares_within_0.3_eV_of_the_valence_band_top_percent": {"N 2p": 93, "O 2p": 5, "the rest": 1}, "shares_within_0.3_eV_of_the_conduction_band_bottom_percent": {"C 2p": 30, "N 2p": 28, "H 1s": 11, "the rest": 29}, "shares_of_the_highest_filled_state_percent": {"N 2p": 93, "O 2p": 6, "the rest": 1}, "shares_of_the_lowest_empty_state_percent": {"H 1s": 44, "N 2p": 2, "C 2p": 1, "F 2p": 1, "O 2p": 1, "the rest": 52}}, "structure": {"cell": {"a": 13.082, "b": 7.289, "c": 11.357, "beta": 119.36}, "sites": [["C", "2a", 0, 0, 0], ["C", "2a", 0.4728, 0, 0.2889], ["C", "4b", 0.4756, 0.2504, 0.64], ["H", "4b", 0.0089, 0.3422, 0.8257], ["H", "4b", 0.0131, 0.2804, 0.013], ["H", "4b", 0.1004, 0.3422, 0.2858], ["H", "4b", 0.1162, 0.1954, 0.62], ["H", "4b", 0.1345, 0.1651, 0.1344], ["H", "4b", 0.13, 0.2694, 0.8122], ["H", "4b", 0.3104, 0.2673, 0.4812], ["H", "4b", 0.3206, 0.2244, 0.6403], ["H", "4b", 0.3337, 0.1203, 0.294], ["H", "4b", 0.3502, 0.3798, 0.8525], ["H", "4b", 0.4839, 0.2796, 0.2844], ["H", "4b", 0.4819, 0.3448, 0.4746], ["P", "2a", 0.3167, 0, 0.8423], ["P", "2a", 0.7893, 0, 0.2591], ["O", "2a", 0.45, 0, 0.9165], ["O", "2a", 0.9208, 0, 0.3128], ["O", "4b", 0.2458, 0.325, 0.2924], ["O", "4b", 0.2647, 0.1755, 0.7636], ["N", "2a", 0.3714, 0, 0.2898], ["N", "2a", 0.8926, 0, 0.8938], ["N", "4b", 0.0239, 0.3422, 0.2889], ["N", "4b", 0.0277, 0.2154, 0.5667], ["N", "4b", 0.0421, 0.2779, 0.7724], ["N", "4b", 0.0534, 0.1584, 0.053], ["N", "4b", 0.3593, 0.2432, 0.5822], ["F", "2a", 0.2809, 0, 0.957], ["F", "2a", 0.7314, 0, 0.0994]], "relaxed_in": "r²SCAN+rVV10", "starting_structure": "a calculated one from the Materials Project"}, "ground_state": {"method": "r²SCAN+rVV10", "program": "our DFT code", "energy_above_hull_meV_per_atom": 12, "magnetic_order": "none"}, "notes_on_the_results": {"notes": ["What a shell has below the lowest energy that is counted, as in the 2s bands of N, O and F, is left out, so its count can be short. That limit may run through a band here, so the marks and centres of H 1s may depend on it.", "The rest of the states lies in shells that aren't named, such as most elements' outer s, or in no orbital, as between the atoms. At the lowest empty state it is so large that the named shells are a poor description."]}, "run_times": {"this_property": ["Our DFT code, r²SCAN+rVV10 single point with density of states (50 atoms, 4×4×4 k-mesh, 9×9×9 k-mesh for the density of states): 3.0 min on 16 vCPUs (AMD EPYC)."]}}